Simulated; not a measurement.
{"formula": "Pu2MnSi2", "space_group": "C2/m", "property": "orbital make-up of the electronic states", "method": {"name": "r²SCAN, with Löwdin's projections of the states", "program": "our DFT code", "known_error": "In our tests on 61 crystals, our DFT code and VASP agreed within 0.05 eV on a centre and 1 point on a share nine times in ten, but another choice of orbitals often changes a share by 10 to 60% of itself, and typically moves a centre by 0.1 eV, or by 0.3 for an early metal's d and 0.7 for a metal's p."}, "notes": ["Our DFT code projects the states on free atoms' orbitals, made orthogonal by Löwdin's method, and our own script averages over energy, so counts and shares are approximate.", "A shell's centre is the mean energy of the middle 80% of its filled states, over all its element's atoms, and its marks are the means around their 10% and 90% points. Its count includes its share of the bonds, so a formally empty shell has one too.", "Energies are from the Fermi level, and states are counted down to −12 eV, or −17 for Pu 6d and Si 3p. A shell may have gaps between its marks, so its centre is a mean and needn't be a level. Weight in a distant band can pull a mark far out, and the centre too.", "In reality the 5f states of Pu are much changed by spin–orbit coupling and by correlation, which are left out, so their figures are only a rough guide.", "Densities of states are of both spins, and are converged to about 5%, except beside narrow peaks and in dips. Those at the Fermi level are averaged over about 0.1 eV, so beside a steep edge they take in its tail.", "The rest of the states lies in shells that aren't named, such as most elements' outer s, or in no orbital, as between the atoms. Most metals' empty p shells aren't projected on, so their neighbours' counts and shares take in part of that weight.", "The d shell of Pu is wide enough to take in part of the neighbours' states, so its weight in the filled states and at the Fermi level can be too high.", "The remaining notes are on the crystal's structure and ground state.", "A partly filled 5f shell has several states in r²SCAN, and a calculation can end in one that is up to 0.1 eV per atom above the lowest, with another gap and another ranking of the magnetic orders. In our tests, r²SCAN's volumes for metals with moments on plutonium ran from 6% too small to 10% too large.", "The ground state's moments on plutonium are the spins alone, without the orbital moments that spin–orbit coupling brings. The real moments on plutonium, and their order, may be quite different, and in many such metals they vanish.", "DFT can miss strong correlation in the 5f bands of plutonium, so the real states at the Fermi level may be quite different.", "r²SCAN can give a metal moments that are too large, or that the real one lacks, and can choose the wrong order."], "caution": "The crystal's structure or ground state is in some doubt; see the notes after the results.", "values": {"filled_shells": {"Pu 6d": {"electrons_per_atom": 2.5, "centre_eV": -2.63, "lower_mark_eV": -7.6, "upper_mark_eV": -0.5}, "Pu 5f": {"electrons_per_atom": 5.3, "centre_eV": -1.02, "lower_mark_eV": -1.8, "upper_mark_eV": -0.3}, "Mn 3d": {"electrons_per_atom": 5.5, "centre_eV": -2.97, "lower_mark_eV": -4.1, "upper_mark_eV": -1.1}, "Si 3p": {"electrons_per_atom": 2.8, "centre_eV": -2.62, "lower_mark_eV": -5.2, "upper_mark_eV": -0.7}}, "states_at_the_fermi_level_per_eV_per_atom": 0.78, "mean_states_per_eV_per_atom_in_ranges_from_the_fermi_level": {"−1.5 to 0 eV": 1.74, "−0.3 to 0 eV": 1.2, "0 to 0.3 eV": 0.81, "0 to 1.5 eV": 1.03}, "shares_at_the_fermi_level_percent": {"Pu 5f": 64, "Pu 6d": 15, "Si 3p": 10, "Mn 3d": 7, "the rest": 3}, "states_at_the_fermi_level_per_eV_per_atom_of_its_element": {"Pu 6d": 0.3, "Pu 5f": 1.25, "Mn 3d": 0.29, "Si 3p": 0.19}}, "structure": {"cell": {"a": 10.689, "b": 4.279, "c": 10.528, "beta": 122.39}, "sites": [["Pu", "4i", 0.0937, 0, 0.3988], ["Pu", "4i", 0.322, 0, 0.8117], ["Mn", "4i", 0.3551, 0, 0.1279], ["Si", "4i", 0.0712, 0, 0.9382], ["Si", "4i", 0.3787, 0, 0.3848]], "relaxed_in": "r²SCAN", "starting_structure": "a calculated one from the Alexandria database"}, "ground_state": {"method": "r²SCAN", "program": "our DFT code", "energy_above_hull_meV_per_atom": 0, "magnetic_order": "ferrimagnetic", "kind_of_order_is_decided_in_this_method": false}, "notes_on_the_results": {"notes": ["Within 1.5 eV of the Fermi level the density of states, per eV and atom and averaged over about 0.1 eV, is highest (2.51) at −1.25 eV. It stays above half of that from −1.68 to −0.88 eV, which reaches beyond those 1.5 eV. Within 1.5 eV of the Fermi level it is lowest (0.68) at +0.10 eV.", "The remaining notes are on the crystal's structure and ground state.", "The magnetic order is undecided, since the lowest states are too close to rank with confidence."]}, "run_times": {"this_property": ["Our DFT code, r²SCAN single point with density of states (10 atoms, 9×9×9 k-mesh, 17×17×17 k-mesh for the density of states, spin-polarised): 6.0 min on 16 vCPUs (Intel Xeon)."]}}